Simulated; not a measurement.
{"film": "amorphous SiOₓ with x = 1.5", "guest": "In", "charge": "+1", "method": "Plane-wave PAW DFT in our DFT code, at Γ, in fixed periodic cells with one added atom of the guest. Many starts were proposed by a learned potential, and r²SCAN found every structure here, with a cutoff of 330 eV, coarse grids and a held total spin. Energies are single points at those structures, with a free spin and the program's search for lower electronic states, in r²SCAN, r²SCAN+rVV10 and PBEsol at 570 eV, and in HSE06 and DD-PBE0 at 510 eV. (The cutoffs are smooth, and the program's warnings quote their upper ends, 10% higher.) Another method may prefer another site, spin or path than r²SCAN's. DD-PBE0 is PBE0 with 1/ε∞ of exact exchange, here 0.39. A full shell with a wide gap was tested for a magnetic state only in r²SCAN. There is no spin–orbit coupling, and no thermal or zero-point term. A cell's highest filled and lowest empty Kohn–Sham levels are given where they lie at the guest, shifted for its images, which can put them outside the gap.", "cells": "The film is modelled by 5 periodic cells, with no surface, which were chosen from 12 for a low energy and a wide gap. Each was built from chosen groups, with no dangling bond, by Wooten, Winer and Weaire's bond switching on our own rough springs, at a chosen 2.2 g/cm³, so its chemistry is assumed, and a deposited film has more defects. The learned potential PET-MAD-S 1.6 then relaxed each, with or without a brief anneal, and kept whichever of 60 or more local disturbances lowered it, and r²SCAN+rVV10 relaxed it to zero stress. This record uses 2 of them.", "check_against_measurements": "This film and charge haven't been checked. In the method's main check, which it missed, singly charged ions' barriers in SiO₂ and As₂Se₃ were about a quarter too low. Six looser comparisons were from 56% too low to 31% too high, and four disputed or doubtful measurements were missed by factors of 2 to 9.", "known_errors": "Cells' barriers scatter by a median 21% of their mean. A missed chain leaves a barrier too high, and a missed site too low. Searched twice as hard from another seed, 11 barriers under 2.8 eV moved by a mean of 7% (37% at worst). Higher ones are usually too high: 11 moved by a mean of 12% (39% at worst), mostly downwards. The RPA, at r²SCAN's structures, differed from 113 full shells' barriers by a mean of 4%, and VASP's r²SCAN from 14 barriers by 1%. In cells four times as large, 9 barriers at charge +1 moved by a mean of 1.4%, and 3 other saddles weren't found again. Real films have rarer and deeper traps, and other defects, than a few small cells do.", "film_alone": {"atoms_in_a_cell": {"Si": 44, "O": 66}, "density_g_per_cm3": 2.22, "r²SCAN_permittivity_at_Γ_as_a_median_of_three_cells": {"static": 4.45, "optical": 2.58}, "gap_at_Γ_eV": {"r²SCAN": 3.25, "r²SCAN+rVV10": 3.2, "PBEsol": 2.83, "HSE06": 4.02, "DD-PBE0": 5.84}}, "definitions": "A cell's barrier is the highest top on the lowest chain of hops found that takes the guest from its lowest site to a site at least 10 Å away, and counts from the lowest site. The search, in r²SCAN, pulled the guest from the low sites in many directions, ran elastic bands between some of them, converged the saddles that mattered, and relaxed to both sides of each. The other methods were run only at the first site and r²SCAN's one or two highest tops, so they can miss their own highest. It's that atom's own barrier, with no field and no other defect. The charge is the whole cell's, and the barrier has no correction for its images. The film's strain energy is that of its atoms as they stand, with the guest taken away, over the untouched film. Its lasting change compares the last site with the first, each emptied and relaxed. Two of the film's atoms count as bonded up to 0.33 Å over their covalent radii's sum, unless both are Si, Ge, B or P and they share two or more N, O or C neighbours. A bond is listed as broken or made only if their distance also changes by over 0.5 Å, and a metal's contacts with metals, Si or Ge aren't listed.", "this_charge's_mean_energy_over_the_stablest_at_mid-gap_eV": {"r²SCAN": 0.0, "HSE06": 0.0}, "mean_barrier_eV": {"r²SCAN": 1.42, "r²SCAN+rVV10": 1.39, "PBEsol": 1.21, "HSE06": 1.5, "DD-PBE0": 1.48}, "methods_spread_percent_of_r²SCAN's": 20, "methods_agree_on_the_cells'_order": true, "rates": {"about": "log₁₀ of the rate a second of such a move, from each method's mean barrier, with an assumed prefactor of 10¹³ a second, no field, and the film and the charge unchanged. An error of 0.2 eV is 1.5 powers of ten at 400 °C.", "100 °C": {"r²SCAN": -6.2, "r²SCAN+rVV10": -5.8, "PBEsol": -3.3, "HSE06": -7.3, "DD-PBE0": -7.0, "r²SCAN's_slowest_and_fastest_cells": [-7.3, -4.9]}, "400 °C": {"r²SCAN": 2.4, "r²SCAN+rVV10": 2.6, "PBEsol": 3.9, "HSE06": 1.8, "DD-PBE0": 1.9, "r²SCAN's_slowest_and_fastest_cells": [1.7, 3.1]}}, "by_cell": {"cell 1": {"search": "174 pulls and 6 bands met 19 sites and 10 converged saddles, in 5,232 force calls, of which the last 3,626 gained little or nothing.", "barrier_eV": {"r²SCAN": 1.33, "r²SCAN+rVV10": 1.32, "PBEsol": 1.18, "HSE06": 1.33, "DD-PBE0": 1.28}, "r²SCAN": {"lowest_site": {"film's_bonds_changed": "none", "neighbours_Å": "none (the nearest is O at 2.72)", "cell's_moment_μB": 0, "film's_strain_energy_eV": 0.26, "atoms_within_3.6_Å_of_the_guest_xyz": "O 1.36 1.39 -1.90; O -0.61 2.60 -0.67; O -1.08 -1.50 -2.15; O -0.13 -3.00 1.11; O 2.90 -0.56 -1.34; O -2.78 0.43 -1.70; O -1.45 -1.35 2.65; O 1.09 -1.40 2.83; O 1.82 -2.77 -0.59; Si 0.47 2.78 -1.92; Si -0.19 -2.35 2.60; Si -2.69 -1.16 -1.99"}, "highest_top": {"distance_from_the_lowest_site_Å": 8.5, "film's_bonds_changed_since_then": "none", "neighbours_Å": "O 2.40, O 2.57, O 2.67", "cell's_moment_μB": 0, "lowest_empty_level": {"over_the_film's_valence_edge_eV": 2.18, "share_on_the_guest": 0.42}, "film's_strain_energy_eV": 0.83, "atoms_within_3.6_Å_of_the_guest_xyz": "O 2.30 -0.21 0.64; O -1.23 1.44 -1.73; O -2.66 0.20 0.01; O -1.56 -2.22 0.50; O 2.02 1.61 -1.18; Si -2.55 1.68 -0.71; Si 2.28 -1.07 2.05; Si -2.91 -1.44 -0.06; Si 3.12 0.90 -0.22; O 1.62 -0.11 3.19"}, "hops": [{"top_eV": 0.44, "neighbours_at_the_top_Å": "O 2.61", "next_site_eV": 0.03, "neighbours_there_Å": "none (the nearest is O at 2.80)", "guest_moves_Å": 6.0, "film's_largest_move_Å": 0.1, "lesser_sites_passed": 2}, {"top_eV": 1.33, "neighbours_at_the_top_Å": "O 2.40, O 2.57, O 2.67", "next_site_eV": 1.01, "neighbours_there_Å": "O 2.37, O 2.52", "guest_moves_Å": 4.4, "film's_largest_move_Å": 0.3, "lesser_sites_passed": 1}], "film's_bonds_changed_at_the_end": "none", "lasting_change_in_the_film_eV": 0.0}}, "cell 2": {"search": "182 pulls and 6 bands met 20 sites and 9 converged saddles, in 6,164 force calls, of which the last 3,680 gained little or nothing.", "barrier_eV": {"r²SCAN": 1.51, "r²SCAN+rVV10": 1.45, "PBEsol": 1.24, "HSE06": 1.68, "DD-PBE0": 1.67}, "r²SCAN": {"lowest_site": {"film's_bonds_changed": "none", "neighbours_Å": "none (the nearest is O at 2.70)", "cell's_moment_μB": 0, "lowest_empty_level": {"over_the_film's_valence_edge_eV": 1.97, "share_on_the_guest": 0.55}, "film's_strain_energy_eV": 0.23, "atoms_within_3.6_Å_of_the_guest_xyz": "O 1.12 -2.45 -0.03; O 2.03 1.88 -1.02; O -0.38 2.34 -1.86; O -3.17 0.44 -0.18; O -2.23 0.94 2.28; O 2.27 -1.52 2.03; O -0.32 -2.60 -2.18"}, "highest_top": {"distance_from_the_lowest_site_Å": 7.5, "film's_bonds_changed_since_then": "none", "neighbours_Å": "O 2.39, O 2.58, O 2.62", "cell's_moment_μB": 0, "film's_strain_energy_eV": 0.67, "atoms_within_3.6_Å_of_the_guest_xyz": "O -1.97 0.81 1.07; O -1.85 -1.73 0.49; O 0.76 2.51 0.07; O 2.63 0.75 -0.55; O 2.04 -1.79 -1.00; Si 2.46 -0.39 -1.70; O 1.32 0.10 -2.73; O -0.91 1.41 -2.57; Si -2.73 -0.62 1.33; Si 2.32 2.07 0.35; Si -0.78 -3.01 0.71; Si -2.52 2.14 0.16; Si 1.34 -3.19 -0.52; O 1.41 -1.65 2.74; O 2.47 1.68 1.89; Si -0.57 3.51 0.12"}, "hops": [{"top_eV": 1.36, "neighbours_at_the_top_Å": "O 2.47, O 2.51", "next_site_eV": 0.22, "neighbours_there_Å": "none (the nearest is O at 2.88)", "guest_moves_Å": 5.9, "film's_largest_move_Å": 0.2, "lesser_sites_passed": 1}, {"top_eV": 1.51, "neighbours_at_the_top_Å": "O 2.39, O 2.58, O 2.62", "next_site_eV": 0.0, "neighbours_there_Å": "none (the nearest is O at 2.70)", "guest_moves_Å": 8.4, "film's_largest_move_Å": 0.2, "lesser_sites_passed": 1}], "film's_bonds_changed_at_the_end": "none", "lasting_change_in_the_film_eV": 0.0}}}, "run_times": ["further relaxations at one charge, in r²SCAN at the searches' cutoff, in our DFT code, 2 runs (111 atoms): 857 to 2,001 s each on 8 vCPUs (AMD EPYC, AMD EPYC 9755).", "a stretch of the search for hops, in r²SCAN at the searches' cutoff, in our DFT code, 3 runs (111 atoms): 4,906 to 7,399 s each on 16 vCPUs (Intel Xeon, Intel Xeon 6975P-C).", "bands that could complete a lower chain, in r²SCAN at the searches' cutoff, in our DFT code (111 atoms): 18 s on one H100.", "single points in r²SCAN, with the search for lower states, in our DFT code, 4 runs (110 to 111 atoms): 58 to 340 s each on 8 vCPUs (AMD EPYC, Intel Xeon).", "single points in r²SCAN, then r²SCAN+rVV10, then PBEsol, with the search for lower states, in our DFT code, 5 runs (111 atoms): 59 to 427 s each on 8 vCPUs (AMD EPYC, Intel Xeon).", "single points in HSE06, then DD-PBE0, with the search for lower states, in our DFT code (111 atoms): 143 s on 16 vCPUs (AMD EPYC).", "single points in HSE06, then DD-PBE0, with the search for lower states, in our DFT code, 4 runs (111 atoms): 14 to 18 s each on one H100.", "relaxations of the film with the guest taken out, in r²SCAN at the searches' cutoff, in our DFT code, 2 runs (110 atoms): 155 to 183 s each on 4 vCPUs (AMD EPYC, Intel Xeon)."]}